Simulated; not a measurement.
{"formula": "BiAlSeCl4", "space_group": "I-4", "property": "effective masses", "method": {"name": "r²SCAN+rVV10 without spin–orbit coupling or phonons, as the bare bands' conductivity masses, averaged over each edge's carriers at 300 K", "program": "The DFT code and BoltzTraP2 26.3.1"}, "notes": ["A carrier's mass is the harmonic mean over directions.", "The distance to the next band is the least at one k-point, among the states within 0.1 eV of the edge.", "A density-of-states mass gives the effective density of states at 300 K, and can lie under the conductivity mass where a band isn't parabolic.", "Spin–orbit coupling on its heavy atoms can change the masses markedly.", "Spin–orbit coupling splits a degenerate valence top, and can make the holes' density-of-states mass lighter.", "Coordinates of k are in the reciprocal axes of the conventional cell.", "The remaining notes are on the crystal's structure and ground state.", "Without spin–orbit coupling, the gap in r²SCAN+rVV10 of a compound of Pb, Bi or Po can be far wider than the real one, as it is in PbTe and Bi₂Te₃.", "With spin–orbit coupling a gap in r²SCAN+rVV10 is usually too narrow, so it needn't be nearer the real one than the gap without."], "caution": "Some of these results are doubtful; see the notes after them.", "values": {"electron_mass_mₑ": 2.5, "electron_masses_by_direction_mₑ": {"in the ab plane": 1.9, "along c": 6.0}, "electron_density_of_states_mass_mₑ": 5.9, "effective_density_of_conduction_states_at_300_K_per_cm3": 3.6e+20, "conduction_bottom_at": "zone-boundary point k = (0.5, 0, 0.5)", "distance_to_the_next_conduction_band_eV": 0.02, "hole_mass_mₑ": 17, "hole_masses_by_direction_mₑ": {"in the ab plane": 19, "along c": 14}, "hole_density_of_states_mass_mₑ": 14, "effective_density_of_valence_states_at_300_K_per_cm3": 1.3e+21, "valence_top_at": "Γ", "distance_to_the_next_valence_band_eV": 0.0}, "structure": {"cell": {"a": 11.931, "c": 11.15}, "sites": [["Bi", "8g", 0.061, 0.1589, 0.1206], ["Al", "8g", 0.0721, 0.3025, 0.4629], ["Se", "8g", 0.0561, 0.1483, 0.8679], ["Cl", "8g", 0.0519, 0.1359, 0.3873], ["Cl", "8g", 0.0848, 0.6326, 0.5191], ["Cl", "8g", 0.1073, 0.6515, 0.1818], ["Cl", "8g", 0.1822, 0.2999, 0.6158]], "relaxed_in": "r²SCAN+rVV10", "starting_structure": "a measured one from the Crystallography Open Database"}, "ground_state": {"method": "r²SCAN+rVV10", "program": "dft", "energy_above_hull_meV_per_atom": 5, "magnetic_order": "none"}, "notes_on_the_results": {"notes": ["Two bands meet at the valence top.", "HSE06 puts the valence top at zone-boundary point k = (0.5, 0.5, 0), so the holes' masses may differ from these."], "on_the_method": {"known_error": "We have no test on bands as narrow as its holes', whose masses depend strongly on the functional, and whose real carriers often hop as small polarons."}}, "run_times": {"this_property": ["r²SCAN+rVV10 single point with band energies, 6 runs (28 atoms, 16 k-points): from 19 s (bands at 14 k-points) to 3.2 min (bands at 320 k-points) on 16 vCPUs (AMD EPYC), summing to 11 min.", "BoltzTraP2, band interpolation and Boltzmann transport (28 atoms, 7 bands, 358 irreducible k-points): 6 s on 4 vCPUs (Intel Xeon).", "Together these used 2.9 vCPU-hours."]}}